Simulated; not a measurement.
{"formula": "Mg3Al", "space_group": "Pm-3m", "property": "plasma frequency and Fermi velocity", "method": {"name": "r²SCAN", "program": "The DFT code and BoltzTraP2 26.3.1", "known_error": "In our tests on 28 metals, its plasma frequencies missed the measured ones by 13% in the median and were mostly too high, most of all in the magnets Fe and FeSn, at 1.7 and 2.6 times the measured."}, "notes": ["BoltzTraP2 interpolated the bands from 231 irreducible k-points. The sums over the Fermi surface are at 300 K, without spin–orbit coupling. The plasma frequency is Drude's, unscreened. All electrons are taken to have one mean free path λ, which isn't calculated. Correlations that make electrons heavier are left out."], "caution": "The crystal's structure or ground state is in some doubt; see the notes after the results.", "structure": {"cell": {"a": 4.355}, "sites": [["Mg", "3c", 0, 0.5, 0.5], ["Al", "1a", 0, 0, 0]], "relaxed_in": "r²SCAN", "starting_structure": "a calculated one from the Materials Project"}, "values": {"plasma_frequency_eV": 7.7, "rms_fermi_velocity_1e5_m_per_s": 11.1, "resistivity_times_mean_free_path_1e-16_ohm_m2": 9.52}, "ground_state": {"method": "r²SCAN", "program": "dft", "energy_above_hull_meV_per_atom": 24, "magnetic_order": "none"}, "notes_on_the_results": {"notes": ["On their own k-mesh, these sums have 0.38 states per eV and atom at the Fermi level.", "The remaining notes are on the crystal's structure and ground state.", "Another structure of this formula, one from the Materials Project in space group P6_3/mmc, lies 5 meV per atom below the crystal."]}, "run_times": {"this_property": ["r²SCAN single point with band energies, 5 runs (4 atoms, 9×9×9 k-mesh): from 4 s (bands at 44 k-points) to 11 s (bands at 320 k-points) on 4 vCPUs (AMD EPYC), summing to 32 s.", "BoltzTraP2, band interpolation and Boltzmann transport, 3 runs (4 atoms, 6 bands): from 12 s (110 irreducible k-points) to 16 s (231 irreducible k-points) on 4 vCPUs (AMD EPYC), summing to 42 s.", "Together these used 4.9 vCPU-minutes."]}}